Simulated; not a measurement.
{"formula": "Rb2PuO3", "space_group": "C2/m", "property": "orbital make-up of the electronic states", "method": {"name": "r²SCAN+U (U = 1 eV on Pu), with Löwdin's projections of the states", "program": "dft", "known_error": "We haven't tested it with a U on an f shell, and without a U another choice of orbitals often changes a share by 10 to 60% of itself, and typically moves a centre by 0.1 eV, or by 0.3 for an early metal's d and 0.7 for a metal's p."}, "notes": ["The DFT code projects the states on free atoms' orbitals, made orthogonal by Löwdin's method, and our own script averages over energy, so counts and shares are approximate.", "A shell's centre is the mean energy of the middle 80% of its filled states, over all its element's atoms, and its marks are the means around their 10% and 90% points. Its count includes its share of the bonds, so a formally empty shell has one too.", "What a shell has below the lowest energy that is counted, as in the 2s bands of N, O and F, is left out, so its count can be short.", "Energies are from the valence-band top, and states are counted down to −12 eV, or −17 for Rb 4p. A shell may have gaps between its marks, so its centre is a mean and needn't be a level. Weight in a distant band can pull a mark far out, and the centre too.", "The U lowers the filled states of the shell that it acts on and raises the empty ones, so these figures depend on its size.", "In reality the 5f states of Pu are much changed by spin–orbit coupling and by correlation, which are left out, so their figures are only a rough guide.", "The shares of the highest filled and the lowest empty state are means over any states that are degenerate with them. Those within 0.3 eV can differ, since a flatter band nearby can outweigh that state.", "The rest of the states lies in shells that aren't named, such as most elements' outer s, or in no orbital, as between the atoms. Most metals' empty p shells aren't projected on, so their neighbours' counts and shares take in part of that weight.", "The d shell of Pu is wide enough to take in part of the neighbours' states, so its weight in the filled states can be too high.", "These states are calculated without spin–orbit coupling, which would split Rb 4p.", "The remaining notes are on the crystal's structure and ground state.", "r²SCAN+U can choose the wrong magnetic order, or give one to a crystal that really has none."], "caution": "The crystal's structure or ground state is in some doubt; see the notes after the results.", "structure": {"cell": {"a": 6.325, "b": 10.95, "c": 6.907, "beta": 108.25}, "sites": [["Rb", "2a", 0, 0, 0], ["Rb", "2d", 0, 0.5, 0.5], ["Rb", "4g", 0, 0.3451, 0], ["Pu", "4h", 0, 0.1672, 0.5], ["O", "4i", 0.1647, 0, 0.6826], ["O", "8j", 0.2366, 0.1999, 0.3137]], "relaxed_in": "r²SCAN+U (U = 1 eV on Pu)", "starting_structure": "a calculated one from the Open Quantum Materials Database"}, "values": {"filled_shells": {"Rb 4p": {"electrons_per_atom": 5.9, "centre_eV": -11.06, "lower_mark_eV": -11.9, "upper_mark_eV": -10.3}, "Pu 6d": {"electrons_per_atom": 1.5, "centre_eV": -3.13, "lower_mark_eV": -5.5, "upper_mark_eV": -2.0}, "Pu 5f": {"electrons_per_atom": 4.8, "centre_eV": -1.51, "lower_mark_eV": -2.9, "upper_mark_eV": -0.4}, "O 2p": {"electrons_per_atom": 4.9, "centre_eV": -2.42, "lower_mark_eV": -3.6, "upper_mark_eV": -1.3}}, "shares_within_0.3_eV_of_the_valence_band_top_percent": {"Pu 5f": 60, "O 2p": 36, "Pu 6d": 1, "the rest": 3}, "shares_within_0.3_eV_of_the_conduction_band_bottom_percent": {"Pu 5f": 88, "O 2p": 7, "Pu 6d": 2, "the rest": 3}, "shares_of_the_highest_filled_state_percent": {"Pu 5f": 63, "O 2p": 34, "the rest": 3}, "shares_of_the_lowest_empty_state_percent": {"Pu 5f": 93, "O 2p": 3, "Pu 6d": 2, "the rest": 2}, "other_spins_edge_below_the_valence_band_top_eV": 1.34, "other_spins_edge_above_the_conduction_band_bottom_eV": 1.15, "top_and_bottom_have_opposite_spins": false}, "ground_state": {"method": "r²SCAN+U", "program": "dft", "energy_above_hull_meV_per_atom": 0, "magnetic_order": "ferromagnetic", "kind_of_order_is_decided_in_this_method": false}, "notes_on_the_results": {"notes": ["The highest energy at which Rb 4p holds most of the states is −10.24 eV, and the next band begins 6.25 eV above that.", "The remaining notes are on the crystal's structure and ground state.", "The ground state's moments on plutonium are the spins alone, without the orbital moments that spin–orbit coupling brings. The real moments on plutonium, and their order, may be quite different, or they may vanish.", "The magnetic order is undecided, since the lowest states are too close to rank with confidence.", "An order of the f orbitals strains the crystal by up to 0.3% and shifts atoms by up to 0.02 Å, which is averaged out in the structure that is given.", "The electrons with a U may settle in several states, and this is the lowest that a search found in this cell."]}, "run_times": {"this_property": ["r²SCAN+U single point with density of states (12 atoms, 100 k-points, 990-point k-mesh for the density of states, spin-polarised): 4.0 min on 16 vCPUs (Intel Xeon)."]}}